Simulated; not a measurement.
{"property": "core-level binding energies and their shifts (XPS)", "surface": "bare NiAl(110)", "species": "WCl6 (tungsten hexachloride), adsorbed whole. Its W is bonded to 2 Al and 2 Ni of the surface; 1 of its Cl is bonded to 1 Ni of the surface; 4 of its Cl are each bonded to 1 Al of the surface.", "structure_from": "r²SCAN+rVV10 in our DFT code relaxed it, after a search with a learned potential. It's the lowest structure found in which the adsorbate stays whole, but the search also met a lower product of a reaction. In that functional it lies at -2.57 eV from the clean slab and the free adsorbate.", "series": ["Core levels after adsorption of compounds of W on bare NiAl(110), changing the ligands", "Core levels after adsorption of WCl6 on bare silicides and aluminides, changing the compound"], "slab": "The slab was cut from the bulk crystal, with 4 atomic layers. The lowest 2 are held at the bulk's places. Here its cell has 32 Ni, 32 Al, W and 6 Cl in all, on 0.92 nm², which makes 1.08 of the added species per nm².", "definition": "A binding energy is the energy that takes one electron out of that atom's core shell, with the other electrons relaxed and the nuclei held, as in the main line of an X-ray photoelectron spectrum (XPS). It counts from the Fermi level. For a shift from a gas, the clean face's work function is added. A shift is this line less the other, so that a positive one is a higher binding energy. Its initial-state part is the change in the depth of the shell's Kohn–Sham level without a hole, and its final-state part is the rest, which is negative where the hole is better screened. Satellites, multiplets and vibrations are left out.", "method": "Plane-wave PAW DFT in VASP 6.6.1, in r²SCAN, RPBE and PBEsol, all on that one structure, with a cutoff of 450 eV, real-space projectors, Gaussian smearing of 0.15 eV, a Γ-centred 3×3 mesh, and the Coulomb kernel cut off across the vacuum. The PAW files are Ni, Al_GW, W_sv_GW and Cl_GW. Each energy is the difference of two self-consistent total energies, with and without the hole (ΔSCF). The hole is spherical and has no spin, and the rest of the core is frozen. The runs are spin-polarised, with a free moment. The electron goes to the Fermi level. Our own classical correction, for a charge and its mirror image with the calculated dipole, takes out the repulsion of the hole's periodic images. Where a run lost the species' moment, it was started again with a moment held at first and then freed, and the lower state is used, unless that start failed or strongly magnetised the slab. Charges are Bader's, from critic2, and count the hole's own. They're only a rough guide to a shift, since a hole makes its atom's basin swell, and the border between two atoms of one element moves easily. So a species' gain of Bader electrons overstates what the hole draws from the slab, most of all where its atom is bonded to the surface. A bond here is a distance within about 0.4 Å of the sum of two covalent radii.", "scale": "The calculation gives only differences, so each functional is made to match one measured line of each element, which no shift depends on: W 4f7/2 at 31.4 eV from the Fermi level in tungsten (as given by the X-Ray Data Booklet); Cl 2p3/2 at 207.39 eV in HCl gas (as given by Beach, 1985); Ni 2p3/2 at 852.8 eV from the Fermi level in NiAl (as given by Hsu et al., 1988); Al 2p3/2 at 72.7 eV from the Fermi level in aluminium (as given by Preobrajenski et al., 2021).", "known_errors": "Our lab check was on faces of metals, clean and with atoms or small molecules. r²SCAN missed 19 measured shifts of the substrate's own top atoms by 0.07 eV on average, or 20% of their mean size (RPBE by 0.06 eV and PBEsol by 0.06 eV), and by 0.1 at most, and had the right sign in 15 of the 15 of 0.2 eV or more. It missed 34 binding energies by 0.20 eV on average, or 0.05% (RPBE by 0.26 eV and PBEsol by 0.27 eV), and by 0.7 at most. In a change of those from one species or surface to another it missed by 0.29 eV, or 23% of the changes' mean size. That met our own marks. It had no case like this one, with such a species on this sort of substrate, so these values' errors may be larger. A transition metal's own line in a compound is less sure: r²SCAN missed 6 measured shifts of Ti, Cr, Fe and Co between gases by 0.45 eV on average, or 18% (HSE06 by 0.30 eV). The scale of W and Al is set in a metallic crystal, and carries over to other materials less well. On such scales r²SCAN's binding energies of gases were off from measurements by -0.1 to +0.1 eV for Sn, -1.2 to -0.3 eV for Ti, -1.1 to -0.3 eV for Cr, +0.3 to +0.4 eV for Fe and +0.2 to +0.9 eV for Co (at most 0.3%), and no other element was tested. A distance between such a line and another element's has that error too, and shifts between like compounds should be surer. On the molecules by which we chose the PAW files, r²SCAN's shifts differed on average from those of all-electron PySCF, whose whole core relaxes, by 0.07 eV for W (1%; 4 molecules; 0.03 eV in the final-state part alone), 0.09 eV for Cl (3%; 7 molecules; 0.03 eV in the final-state part alone), 0.08 eV for Ni (8%; 3 molecules; 0.23 eV in the final-state part alone) and 0.15 eV for Al (6%; 6 molecules; 0.09 eV in the final-state part alone). In tests on Al, Cu or Ru, a line moved by 0.02 eV on average and 0.07 at most with the holes twice as far apart, at the same coverage (6 holes, in PBEsol); by 0.01 eV on average and 0.02 at most with a finer k-mesh (6 holes, in PBEsol); by 0.04 eV on average and 0.14 at most with a cutoff of 600 eV and exact projectors (6 holes, in r²SCAN). At the top of a tall species the holes' distance moved one by 0.11 eV. No thicker slab of a metal was tested. No shift of a surface species from a free molecule was checked against measurements, and such a one also has the error of the face's vacuum level. The lines are for this coverage, and include the field of the species in the other cells. In three PBEsol tests outside metals, a quarter of the coverage moved a line by 0.14 to 0.37 eV, or 14 to 27% of the species' change to the vacuum level. A line also depends on its structure: bonds 0.02 Å shorter moved one molecule's Hf 4f by 0.22 eV.", "doubts_on_the_structure": ["It counts as whole, but has 1 W–Cl bond stretched by over 18%, and so has gone part of the way to a reaction."], "not_calculated": "The lines of 1 further sort of atom in or beside the species.", "substrate": {"about": "Its own lines are of a hole in a supercell of 128 atoms of the bulk crystal, at the slab's calculated lattice. The scales' crystals have lattices of their own, so even a pure metal's line can differ a little from the one that sets its scale.", "binding_energy_eV": {"Ni 2p3/2": {"r²SCAN": 852.87, "RPBE": 852.87, "PBEsol": 852.87}, "Al 2p3/2": {"r²SCAN": 72.42, "RPBE": 72.48, "PBEsol": 72.46}}, "clean_face's_work_function_eV": {"r²SCAN": 4.83, "RPBE": 4.62, "PBEsol": 4.81}, "work_function_with_the_species_in_r²SCAN_eV": 5.62}, "lines": [{"line": "W 4f7/2", "atom": "W1", "which_is": "W in WCl6, bonded to 6 Cl, and to 2 Ni and 2 Al of the surface", "atoms_like_it_with_itself": 1, "bond_lengths_ang": {"Cl": [2.33, 2.41, 2.46, 2.47, 2.7, 2.73], "surface Ni": [2.46, 3.07], "surface Al": [3.04, 3.05]}, "height_over_the_clean_face's_outermost_heavy_atom_ang": 2.2, "doubt": "The atom has a moment, so its measured line is split by the hole's spin, and this is only about the mean of those parts.", "binding_energy_eV": {"r²SCAN": 32.47, "RPBE": 32.57, "PBEsol": 32.6}, "shifts": [{"from": "free WCl6's W bonded to 6 Cl", "eV": {"r²SCAN": -5.88, "RPBE": -5.47, "PBEsol": -5.22}, "initial-state_part_in_r²SCAN_eV": -2.59, "final-state_part_in_r²SCAN_eV": -3.29}], "in_r²SCAN": {"bader_charge_without_and_with_the_hole_e": [1.66, 1.26], "species'_gain_of_bader_electrons_with_the_hole": 1.25, "moment_without_and_with_the_hole_muB": [0.69, 1.56], "correction_for_the_hole's_images_already_included_eV": 0.0}}, {"line": "Cl 2p3/2", "atom": "Cl2", "which_is": "Cl in WCl6, bonded to W, and to Ni of the surface", "atoms_like_it_with_itself": 1, "bond_lengths_ang": {"W": [2.41], "surface Ni": [2.27]}, "height_over_the_clean_face's_outermost_heavy_atom_ang": 2.2, "binding_energy_eV": {"r²SCAN": 198.79, "RPBE": 198.91, "PBEsol": 198.97}, "shifts": [{"from": "free WCl6's Cl bonded to W", "eV": {"r²SCAN": -2.08, "RPBE": -2.06, "PBEsol": -1.9}, "initial-state_part_in_r²SCAN_eV": 0.17, "final-state_part_in_r²SCAN_eV": -2.25}], "in_r²SCAN": {"bader_charge_without_and_with_the_hole_e": [-0.5, -0.03], "species'_gain_of_bader_electrons_with_the_hole": 0.72, "correction_for_the_hole's_images_already_included_eV": 0.0}}, {"line": "Cl 2p3/2", "atom": "Cl3", "which_is": "Cl in WCl6, bonded to W, and to Al of the surface", "atoms_like_it_with_itself": 2, "bond_lengths_ang": {"W": [2.73], "surface Al": [2.26]}, "height_over_the_clean_face's_outermost_heavy_atom_ang": 2.3, "binding_energy_eV": {"r²SCAN": 198.11, "RPBE": 198.29, "PBEsol": 198.38}, "shifts": [{"from": "free WCl6's Cl bonded to W", "eV": {"r²SCAN": -2.75, "RPBE": -2.68, "PBEsol": -2.5}, "initial-state_part_in_r²SCAN_eV": -0.59, "final-state_part_in_r²SCAN_eV": -2.16}], "in_r²SCAN": {"bader_charge_without_and_with_the_hole_e": [-0.7, -0.1], "species'_gain_of_bader_electrons_with_the_hole": 0.66, "correction_for_the_hole's_images_already_included_eV": 0.0}}, {"line": "Cl 2p3/2", "atom": "Cl4", "which_is": "Cl in WCl6, bonded to W, and to Al of the surface", "atoms_like_it_with_itself": 2, "bond_lengths_ang": {"W": [2.47], "surface Al": [2.34]}, "height_over_the_clean_face's_outermost_heavy_atom_ang": 2.4, "binding_energy_eV": {"r²SCAN": 198.63, "RPBE": 198.77, "PBEsol": 198.82}, "shifts": [{"from": "free WCl6's Cl bonded to W", "eV": {"r²SCAN": -2.23, "RPBE": -2.2, "PBEsol": -2.06}, "initial-state_part_in_r²SCAN_eV": -0.19, "final-state_part_in_r²SCAN_eV": -2.04}], "in_r²SCAN": {"bader_charge_without_and_with_the_hole_e": [-0.66, -0.09], "species'_gain_of_bader_electrons_with_the_hole": 0.74, "correction_for_the_hole's_images_already_included_eV": 0.0}}, {"line": "Cl 2p3/2", "atom": "Cl5", "which_is": "Cl in WCl6, bonded to W", "atoms_like_it_with_itself": 1, "bond_lengths_ang": {"W": [2.33]}, "height_over_the_clean_face's_outermost_heavy_atom_ang": 4.5, "doubt": "The hole draws much of an electron from the slab, although it lies over 4 Å above the surface. That state may be weak in a spectrum, whose main line would then lie higher.", "binding_energy_eV": {"r²SCAN": 197.42, "RPBE": 197.57, "PBEsol": 197.62}, "shifts": [{"from": "free WCl6's Cl bonded to W", "eV": {"r²SCAN": -3.44, "RPBE": -3.4, "PBEsol": -3.25}, "initial-state_part_in_r²SCAN_eV": -1.57, "final-state_part_in_r²SCAN_eV": -1.87}], "in_r²SCAN": {"bader_charge_without_and_with_the_hole_e": [-0.5, 0.02], "species'_gain_of_bader_electrons_with_the_hole": 0.9, "correction_for_the_hole's_images_already_included_eV": -0.1}}, {"line": "Ni 2p3/2", "atom": "Ni6", "which_is": "surface Ni bonded to 6 Al and 4 Ni, and to Cl and W of the species", "atoms_like_it_with_itself": 1, "bond_lengths_ang": {"Al": [2.48, 2.51, 2.52, 2.53, 2.56, 2.56], "Ni": [2.78, 2.84, 2.87, 2.87], "species Cl": [2.27], "species W": [3.07]}, "height_over_the_clean_face's_outermost_heavy_atom_ang": 0.0, "binding_energy_eV": {"r²SCAN": 852.73, "RPBE": 852.73, "PBEsol": 852.73}, "shifts": [{"from": "the substrate's own line", "eV": {"r²SCAN": -0.14, "RPBE": -0.15, "PBEsol": -0.14}, "initial-state_part_in_r²SCAN_eV": -0.02, "final-state_part_in_r²SCAN_eV": -0.12}], "in_r²SCAN": {"bader_charge_without_and_with_the_hole_e": [-1.14, -0.4], "correction_for_the_hole's_images_already_included_eV": 0.0}}, {"line": "Al 2p3/2", "atom": "Al7", "which_is": "surface Al bonded to 6 Ni and 3 Al, and to Cl and W of the species", "atoms_like_it_with_itself": 1, "bond_lengths_ang": {"Ni": [2.46, 2.47, 2.48, 2.56, 2.57, 2.57], "Al": [2.88, 2.92, 2.95], "species Cl": [2.34], "species W": [3.05]}, "height_over_the_clean_face's_outermost_heavy_atom_ang": 0.1, "binding_energy_eV": {"r²SCAN": 72.81, "RPBE": 72.85, "PBEsol": 72.83}, "shifts": [{"from": "the substrate's own line", "eV": {"r²SCAN": 0.39, "RPBE": 0.38, "PBEsol": 0.37}, "initial-state_part_in_r²SCAN_eV": 0.45, "final-state_part_in_r²SCAN_eV": -0.06}], "in_r²SCAN": {"bader_charge_without_and_with_the_hole_e": [1.8, 0.33], "correction_for_the_hole's_images_already_included_eV": 0.0}}, {"line": "Al 2p3/2", "atom": "Al8", "which_is": "surface Al bonded to 6 Ni and 4 Al, and to Cl and W of the species", "atoms_like_it_with_itself": 1, "bond_lengths_ang": {"Ni": [2.46, 2.47, 2.47, 2.56, 2.56, 2.57], "Al": [2.88, 2.92, 2.95, 3.02], "species Cl": [2.35], "species W": [3.04]}, "height_over_the_clean_face's_outermost_heavy_atom_ang": 0.1, "binding_energy_eV": {"r²SCAN": 72.81, "RPBE": 72.85, "PBEsol": 72.82}, "shifts": [{"from": "the substrate's own line", "eV": {"r²SCAN": 0.38, "RPBE": 0.37, "PBEsol": 0.37}, "initial-state_part_in_r²SCAN_eV": 0.44, "final-state_part_in_r²SCAN_eV": -0.06}], "in_r²SCAN": {"bader_charge_without_and_with_the_hole_e": [1.8, 0.32], "correction_for_the_hole's_images_already_included_eV": 0.0}}, {"line": "Ni 2p3/2", "atom": "Ni9", "which_is": "surface Ni bonded to 6 Al and 3 Ni, and to W of the species", "atoms_like_it_with_itself": 1, "bond_lengths_ang": {"Al": [2.35, 2.45, 2.47, 2.48, 2.56, 2.56], "Ni": [2.75, 2.76, 2.78], "species W": [2.46]}, "height_over_the_clean_face's_outermost_heavy_atom_ang": -0.2, "binding_energy_eV": {"r²SCAN": 852.97, "RPBE": 852.93, "PBEsol": 852.92}, "shifts": [{"from": "the substrate's own line", "eV": {"r²SCAN": 0.1, "RPBE": 0.05, "PBEsol": 0.05}, "initial-state_part_in_r²SCAN_eV": 0.21, "final-state_part_in_r²SCAN_eV": -0.11}], "in_r²SCAN": {"bader_charge_without_and_with_the_hole_e": [-1.83, -1.11], "moment_without_and_with_the_hole_muB": [0.2, 0.0], "correction_for_the_hole's_images_already_included_eV": 0.0}}], "agreement_of_the_functionals": {"shifts_whose_sign_they_agree_on": 8, "shifts_whose_sign_they_disagree_on": 0, "other_shifts_within_0.1_eV_of_zero_in_one_or_more": 1, "their_mean_span": "0.17 eV, or 9% of the shifts' mean size"}, "clean_face's_top_atoms'_binding_energies_in_r²SCAN_eV": ["Al bonded to 6 Ni and 4 Al, 0.0 Å deep: 72.25", "Ni bonded to 6 Al and 4 Ni, 0.2 Å deep: 852.50", "Al bonded to 8 Ni and 6 Al, 2.1 Å deep: 72.27", "Ni bonded to 8 Al and 6 Ni, 2.1 Å deep: 852.83"], "structure": {"about": "In Å, with z along the outward normal. The atoms with lines are numbered, and the rest of the species and the slab's nearest atoms follow.", "cell_ang": [[11.43, 0.0, 0.0], [-5.715, 8.082, 0.0], [0.0, 0.0, 21.0]], "atoms": ["W1 0.00 0.00 0.00", "Cl2 2.41 0.00 0.03", "Cl3 -2.25 1.54 0.09", "Cl4 0.65 2.37 0.22", "Cl5 -0.45 0.02 2.29", "Ni6 2.12 0.01 -2.22", "Al7 0.65 2.10 -2.11", "Al8 0.65 -2.08 -2.12", "Ni9 -0.65 0.01 -2.37", "Cl -2.23 -1.52 0.11", "Cl 0.66 -2.36 0.21", "Al -2.22 -1.99 -2.10", "Al -2.22 2.02 -2.11", "Al 0.69 0.01 -4.30", "Al -2.21 0.01 -4.26", "Ni -0.81 4.04 -2.46", "Ni -0.81 -4.02 -2.47", "Ni 2.11 -4.04 -2.46", "Ni 2.11 4.07 -2.46", "Al 3.48 0.01 -4.29", "Al 3.57 2.07 -2.26", "Al 3.57 -2.05 -2.26", "Ni 2.06 -2.00 -4.26", "Ni -0.78 -1.99 -4.26", "Ni -0.77 2.02 -4.25", "Ni 2.06 2.03 -4.26", "Ni 4.96 0.01 -2.44", "Al 0.65 4.06 -4.32", "Al 0.65 -4.03 -4.32", "Ni -3.78 0.01 -2.45"]}, "run_times": ["the ground state of a slab in VASP, in PBEsol and then RPBE and then r²SCAN (71 atoms): 1,998 s on 16 vCPUs (AMD EPYC).", "the ground state of a slab in VASP, in r²SCAN and then RPBE and then PBEsol (71 atoms): 2,072 s on 16 vCPUs (AMD EPYC).", "a core hole of a slab in VASP, in PBEsol and then RPBE and then r²SCAN, 9 runs (71 atoms): 2,134 to 6,017 s each on 16 vCPUs (AMD EPYC).", "a core hole of a slab in VASP, in r²SCAN and then RPBE and then PBEsol, 7 runs (71 atoms): 3,368 to 6,653 s each on 16 vCPUs (AMD EPYC, Intel Xeon)."]}